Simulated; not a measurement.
{"formula": "ThNCl", "space_group": "P4/nmm", "property": "lattice thermal conductivity", "of": {"temperature_K": 600}, "method": {"name": "the phonons' Boltzmann equation with three-phonon, four-phonon and isotope scattering, and wave-like tunnelling between branches, on forces from r²SCAN", "program": "The DFT code, phono3py 4.13 and FourPhonon 1.3, with our own scripts for the force constants", "known_error": "In our test of r²SCAN near 300 K on 44 crystals that are bonded in three dimensions, it lay typically 13% above single crystals' measured values and 50% above polycrystals', and one in ten was off by a factor of 2."}, "notes": ["The crystal is taken as perfectly ordered, and any mixing of its elements on one kind of site, as in a solid solution, would usually lower the conductivity, and greatly if their masses differ widely.", "The conductivity is a mean over directions, for the perfect lattice as it is at 0 K, whether or not that survives to this temperature.", "The force constants were fitted to the forces in 108 randomly displaced supercells, with Born charges found by perturbation theory with r²SCAN.", "The strongest bonds set the cubic forces' share, which says little of a loosely held atom.", "The carriers' medians are weighted by the heat that each mode carries, and that of the free path needn't be the product of the other two. These medians follow whichever modes still carry the heat, so more scattering can raise them.", "The carriers' speed along a direction is only its part that way, and the figures that name no direction are of the mean.", "Branches are counted from the lowest at each wavevector.", "The phonons' mesh has 2,025 wavevectors, and a listed mode's share of the heat is that of all its equivalent wavevectors together. The modes nearest Γ also stand for the longer waves that the mesh misses, so their shares, and those of the lowest frequencies, depend on the mesh. The four-phonon rates are sampled at random, so the lifetime and share of a mode that is scattered mostly that way can be far off.", "Tunnelling between branches is in the conductivity, and is left out of the shares of the heat and of the medians.", "Wavevectors q are in the reciprocal axes of the conventional cell.", "The vibrations are calculated without spin–orbit coupling, which can shift them with such heavy atoms.", "The remaining notes are on the crystal's structure and ground state.", "The gap in r²SCAN is typically 20 to 30% too narrow, by our tests."], "caution": "Some of these results are doubtful; see the notes after them.", "values": {"conductivity_W_per_m_K": 3.9, "conductivity_by_axis_W_per_m_K": {"a": 5.5, "b": 5.5, "c": 0.94}, "isotopically_pure_conductivity_W_per_m_K": 4.0, "conductivity_in_100_nm_grains_W_per_m_K": 3.4, "conductivity_by_axis_within_one_100_nm_grain_W_per_m_K": {"a": 4.7, "b": 4.7, "c": 0.74}, "frequency_below_which_heat_is_carried_in_100_nm_grains_cm-1": {"50%": 125, "90%": 467}, "percent_of_heat_by_the_lowest_three_branches_in_100_nm_grains": 44, "lattice_thermal_diffusivity_mm2_per_s": 1.9, "isochoric_heat_capacity_MJ_per_m3_K": 2.03, "heat_carriers": {"median_free_path_nm": 5.7, "median_speed_km_per_s": 2.6, "median_lifetime_ps": 2.9, "percent_of_heat_capacity_that_carries_half_the_heat": 7.8}, "heat_carriers_along_the_best_direction": {"median_speed_km_per_s": 2.2, "median_lifetime_ps": 2.9, "percent_of_heat_capacity_that_carries_half_the_heat": 4.9}, "heat_carriers_along_the_worst_direction": {"median_speed_km_per_s": 1.6, "median_lifetime_ps": 7.6, "percent_of_heat_capacity_that_carries_half_the_heat": 0.32}, "frequency_below_which_heat_is_carried_cm-1": {"50%": 89, "90%": 456}, "percent_of_heat_by_frequency_cm-1": {"0 to 100": 51, "100 to 200": 17, "200 to 300": 0, "300 to 400": 8, "400 to 500": 18, "500 to 600": 2, "over 600": 3}, "percent_of_heat_by_branch": {"1": 15, "2": 20, "3": 16, "4": 1, "5": 2, "6": 3, "7 to 18": 43}, "modes_that_carry_the_most_heat": [{"branch": 3, "at": "q = (1/15, 0, 0)", "equivalent_wavevectors": 4, "frequency_cm-1": 26, "speed_km_per_s": 4.7, "lifetime_ps": 47, "percent_of_heat": 3.6}, {"branch": 2, "at": "q = (1/15, 1/15, 0)", "equivalent_wavevectors": 4, "frequency_cm-1": 22, "speed_km_per_s": 2.8, "lifetime_ps": 85, "percent_of_heat": 1.9}, {"branch": 3, "at": "q = (1/15, 0, 1/9)", "equivalent_wavevectors": 8, "frequency_cm-1": 31, "speed_km_per_s": 4.1, "lifetime_ps": 14, "percent_of_heat": 1.4}, {"branch": 1, "at": "q = (1/15, 0, 1/9)", "equivalent_wavevectors": 8, "frequency_cm-1": 16, "speed_km_per_s": 2.1, "lifetime_ps": 43, "percent_of_heat": 1.1}, {"branch": 2, "at": "q = (1/15, 1/15, 1/9)", "equivalent_wavevectors": 8, "frequency_cm-1": 24, "speed_km_per_s": 2.6, "lifetime_ps": 29, "percent_of_heat": 1.0}, {"branch": 2, "at": "q = (1/15, 0, 0)", "equivalent_wavevectors": 4, "frequency_cm-1": 18, "speed_km_per_s": 3.3, "lifetime_ps": 26, "percent_of_heat": 1.0}, {"branch": 3, "at": "q = (1/15, 1/15, 1/9)", "equivalent_wavevectors": 8, "frequency_cm-1": 41, "speed_km_per_s": 4.4, "lifetime_ps": 8.9, "percent_of_heat": 0.9}, {"branch": 3, "at": "q = (0, 0, 1/9)", "equivalent_wavevectors": 2, "frequency_cm-1": 18, "speed_km_per_s": 3.4, "lifetime_ps": 45, "percent_of_heat": 0.9}], "heat_capacity_weighted_anharmonic_linewidth_percent_of_frequency": 3.7, "cubic_forces_at_classical_thermal_displacements_percent_of_harmonic": 16, "four_phonon_percent_of_heat_carrying_phonons_scattering": 16, "tunnelling_percent_of_conductivity": 5}, "structure": {"origin_choice": 2, "cell": {"a": 4.089, "c": 7.01}, "sites": [["Th", "2c", 0.25, 0.25, 0.1646], ["N", "2a", 0.75, 0.25, 0], ["Cl", "2c", 0.25, 0.25, 0.6227]], "relaxed_in": "r²SCAN", "starting_structure": "a calculated one from the Materials Project"}, "ground_state": {"method": "r²SCAN", "program": "dft", "energy_above_hull_meV_per_atom": 0, "magnetic_order": "none"}, "notes_on_the_results": {"notes": ["The conductivity would be 22% higher without four-phonon scattering, and 2% lower in the relaxation-time approximation.", "Our own correction for the longest sound waves, which phono3py's mesh samples poorly, gives 5% of the conductivity.", "The grains' walls are taken to scatter every phonon. The conductivity in grains includes 0.19 W/(m K) of tunnelling, which was calculated again with the walls' scattering added to the modes' widths. The values by axis within one grain include tunnelling.", "Tunnelling isn't calculated again for the mean values without four-phonon scattering and with one isotope of each element, but is held at 0.19 W/(m K).", "By the fitted force constants, the lowest optical mode at Γ is 93 cm⁻¹, moving the atoms mostly perpendicular to c, with 87% of its kinetic energy on Cl and 13% on Th; and the lowest mode of the waves that double the cell, at Z, is 30 cm⁻¹, moving the atoms mostly perpendicular to c, with 94% of its kinetic energy on Th. Under 40 cm⁻¹ the fit can be off by tens of cm⁻¹, and can hide a weak instability. A mode can be low because its atoms are heavy, so these shares needn't show which atom is held most loosely.", "A separate calculation of its harmonic spectrum, by frozen waves, found no imaginary mode at its own wavevectors."]}, "run_times": {"this_property": ["Drawing of randomly displaced supercells: 1 s on 4 vCPUs (Intel Xeon).", "r²SCAN single point, 112 runs: from 8 s (18 atoms, 9 k-points) to 30 s (30 atoms, 12 k-points) on 4 vCPUs (AMD EPYC), summing to 31 min.", "r²SCAN DFPT permittivity and Born charges with their ground state (6 atoms, 72 k-points, further k-points of its own for the field's response): 12 s on 4 vCPUs (Intel Xeon 6975P-C).", "phono3py and FourPhonon, phonon Boltzmann transport with three-phonon scattering and randomly sampled four-phonon processes, after a fit of force constants to given forces (6 atoms, 2,025 three-phonon q-points): 3.1 min on 16 vCPUs (AMD EPYC).", "Together these used 2.9 vCPU-hours."]}}